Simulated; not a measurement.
{"formula": "SrCuAs2", "space_group": "Cmcm", "property": "orbital make-up of the electronic states", "method": {"name": "r²SCAN, with Löwdin's projections of the states", "program": "our DFT code", "known_error": "In our tests on 61 crystals, our DFT code and VASP agreed within 0.05 eV on a centre and 1 point on a share nine times in ten, but another choice of orbitals often changes a share by 10 to 60% of itself, and typically moves a centre by 0.1 eV, or by 0.3 for an early metal's d and 0.7 for a metal's p."}, "notes": ["Our DFT code projects the states on free atoms' orbitals, made orthogonal by Löwdin's method, and our own script averages over energy, so counts and shares are approximate.", "A shell's centre is the mean energy of the middle 80% of its filled states, over all its element's atoms, and its marks are the means around their 10% and 90% points. Its count includes its share of the bonds, so a formally empty shell has one too.", "Energies are from the Fermi level, and states are counted down to −12 eV, or −17 for As 4s and As 4p. A shell may have gaps between its marks, so its centre is a mean and needn't be a level. Weight in a distant band can pull a mark far out, and the centre too.", "Densities of states are of both spins, and are converged to about 5%, except beside narrow peaks and in dips. Those at the Fermi level are averaged over about 0.1 eV, so beside a steep edge they take in its tail.", "The rest of the states lies in shells that aren't named, such as most elements' outer s, or in no orbital, as between the atoms. Most metals' empty p shells aren't projected on, so their neighbours' counts and shares take in part of that weight.", "The empty d shell of Sr is projected on for the shares, and not for the counts.", "The d shell of Sr is wide enough to take in part of the neighbours' states, so its weight at the Fermi level can be too high."], "values": {"filled_shells": {"Cu 3d": {"electrons_per_atom": 9.7, "centre_eV": -3.32, "lower_mark_eV": -4.3, "upper_mark_eV": -2.1}, "As 4s": {"electrons_per_atom": 1.8, "centre_eV": -11.02, "lower_mark_eV": -12.8, "upper_mark_eV": -5.3}, "As 4p": {"electrons_per_atom": 4.0, "centre_eV": -3.22, "lower_mark_eV": -6.1, "upper_mark_eV": -0.8}}, "states_at_the_fermi_level_per_eV_per_atom": 0.28, "mean_states_per_eV_per_atom_in_ranges_from_the_fermi_level": {"−1.5 to 0 eV": 0.4, "−0.3 to 0 eV": 0.34, "0 to 0.3 eV": 0.26, "0 to 1.5 eV": 0.27}, "shares_at_the_fermi_level_percent": {"As 4p": 65, "Cu 3d": 13, "Sr 4d": 12, "As 4s": 6, "the rest": 5}, "states_at_the_fermi_level_per_eV_per_atom_of_its_element": {"Sr 4d": 0.13, "Cu 3d": 0.14, "As 4s": 0.033, "As 4p": 0.36}}, "structure": {"cell": {"a": 4.429, "b": 16.629, "c": 4.598}, "sites": [["Sr", "4c", 0, 0.1053, 0.25], ["Cu", "4c", 0, 0.3178, 0.25], ["As", "4c", 0, 0.4652, 0.25], ["As", "4c", 0, 0.7483, 0.25]], "relaxed_in": "r²SCAN", "starting_structure": "a calculated one from the Alexandria database"}, "ground_state": {"method": "r²SCAN", "program": "our DFT code", "energy_above_hull_meV_per_atom": 26, "magnetic_order": "none"}, "notes_on_the_results": {"notes": ["Within 1.5 eV of the Fermi level the density of states, per eV and atom and averaged over about 0.1 eV, is highest (0.53) at the lower end of that range. Within 1.5 eV of the Fermi level it is lowest (0.20) at +0.60 eV."]}, "run_times": {"this_property": ["Our DFT code, r²SCAN single point with density of states, 2 runs (8 atoms, 8×8×8 k-mesh, 3,150-point k-mesh for the density of states): 32 to 36 s each on 16 vCPUs (AMD EPYC).", "Of these, the runs added for the analysis of the shells (methods run: r²SCAN) used 8.5 vCPU-minutes.", "Of these, the runs added for the analysis of the Fermi level (methods run: r²SCAN) used 9.6 vCPU-minutes.", "A calculation may also rest on runs that weren't added for it."]}}